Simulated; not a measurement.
{"property": "how strain changes a hop's barrier", "host": "fluorite-type NiSi2", "formula": "NiSi2", "defect": "an interstitial O", "symbol": "O_i", "method": "Plane-wave PAW DFT, in a supercell of 96 sites with 4×4×4 k-points, Methfessel–Paxton smearing of 0.2 eV and the defect's own symmetry, at 0 K and without vibrations, dispersion or spin–orbit coupling. The starts are the lowest form and the highest saddle of the lowest path for long-range travel that a search with elastic bands had found in r²SCAN, without strain and with an older build. PBEsol relaxed the atoms to 0.005 eV/Å without strain, and to 0.01 at each strain of the series. The saddle, to twice those forces, came from a minimum-mode search on 2×2×2 k-points that tested its curvature and order once but not its ends, and was mostly followed by relaxations across that mode and our own Newton steps along it. r²SCAN and RPBE each moved the atoms again, without strain. Each method has its own lattice and elastic constants, and its cutoff's middle is 510 eV in PBEsol, 570 eV in r²SCAN and 510 eV in RPBE. Each relaxed cell was searched for lower electronic states of that symmetry. A strained one starts from the unstrained structure and magnetic order, so another form may come lower under strain. Dipoles come from the stress less the perfect supercell's, averaged over the defect's own symmetry.", "known_error": "This kind missed its check against measurements. The main methods missed five measured migration volumes, all small and four of them in metals, by 93% of their mean size on average, and one in its sign. PBEsol came within 15% on average of ten activation volumes of diffusion in Cu, Ag, Au and Al, but those are mostly the vacancy's formation. Five interstitials' anisotropies at rest in bcc metals came within 4% on average, though four were measured only as one range. No compound or saddle's anisotropy was checked. The k-mesh suits the barrier and the migration volume, in which its error mostly cancels, but is coarse for each state's own relaxation volume and dipole. ", "definitions": "Strain and stress are positive in tension. The conventional cell's a lies along x and its b in the plane of x and y, and tensors are listed as xx, yy, zz, yz, xz and xy. The elastic dipole is minus the formation energy's slope in the strain, with the atoms' chemical potentials fixed. The relaxation volume is that energy's slope in the pressure, where 1 Å³ is 6.24 meV/GPa. It's the crystal's change of volume at a fixed number of sites. An atom's listed neighbours are only its nearest, and may leave out bonds that are over about a tenth longer. The barrier is the saddle's energy over the lowest form's, which needn't lie beside it, and leaves out the defect's formation. The migration dipole is the saddle's less the mean over the lowest form's orientations, and a positive migration volume means that pressure raises the barrier. Under biaxial strain the crystal is a film on the named plane with a free face, and under uniaxial stress a bar along the named direction with free sides, both by linear elasticity. Slopes are for the printed orientation under each equivalent plane or direction. The series takes at each sign the one that lowers the energy most, as if the defect could turn, and does so for the form and the saddle separately, so it gives the easiest copy of this hop, which needn't be enough for long-range travel. The barrier's slopes hold only while a strain splits the lowest form's orientations by less than kT.", "notes": [], "host_crystal": {"space_group": "Fm-3m", "a_b_c_Å": {"PBEsol": [5.39, 5.39, 5.39], "r²SCAN": [5.386, 5.386, 5.386], "RPBE": [5.479, 5.479, 5.479]}, "volume_per_atom_Å3": {"PBEsol": 13.05, "r²SCAN": 13.02, "RPBE": 13.7}, "bulk_modulus_GPa": {"PBEsol": 160, "r²SCAN": 162, "RPBE": 138}, "elastic_constants_in_PBEsol_GPa": {"C11": 198, "C12": 141, "C44": 81}}, "lowest_form": {"structure_in_PBEsol": {"point_group_within_0.04_Å": "mm2", "in_words": "One O lies between the sites, with 2 Si at 1.68 Å and 1 Ni at 1.89 Å. The host's other largest moves are Si by 0.44 Å, Si by 0.44 Å, Ni by 0.36 Å and Ni by 0.33 Å.", "nearest_atoms_Å": ["O 0.00 0.00 0.00", "Si 0.53 0.53 -1.50", "Si 0.53 0.53 1.50", "Ni -1.34 -1.34 0.00", "Ni 1.84 1.84 0.00"]}, "Bader_charges_and_volumes_in_PBEsol": "O -1.61 e and 10.8 Å³; the perfect host's Ni -0.98 e and 13.4 Å³; the perfect host's Si +0.49 e and 12.9 Å³", "elastic_dipole_eV": {"PBEsol": [12.3, 12.3, 9.3, 0.0, 0.0, 8.6], "r²SCAN": [13.1, 13.1, 9.2, 0.0, 0.0, 9.9], "RPBE": [12.2, 12.2, 9.3, 0.0, 0.0, 8.1]}, "relaxation_volume_Å3": {"PBEsol": 11.3, "r²SCAN": 11.7, "RPBE": 13.0}}, "saddle": {"structure_in_PBEsol": {"point_group_within_0.04_Å": "m", "in_words": "One O lies between the sites, with 1 Si at 1.71 Å, 2 Si at 1.97 Å and 1 Ni at 1.99 Å. The host's other largest moves are Si by 0.52 Å and Ni by 0.34 Å.", "nearest_atoms_Å": ["O 0.00 0.00 0.00", "Si 1.20 0.14 1.20", "Si 0.90 -0.17 -1.74", "Si -1.74 -0.17 0.90", "Ni -0.56 -1.83 -0.56"]}, "Bader_charges_and_volumes_in_PBEsol": "O -1.61 e and 10.4 Å³", "elastic_dipole_eV": {"PBEsol": [9.1, 7.6, 9.1, 3.8, 0.2, 3.8], "r²SCAN": [9.1, 8.0, 9.1, 4.5, 0.6, 4.5], "RPBE": [9.3, 8.6, 9.3, 3.5, 0.4, 3.5]}, "relaxation_volume_Å3": {"PBEsol": 8.6, "r²SCAN": 8.7, "RPBE": 10.6}}, "hop": {"largest_moves_between_its_ends": "O by (-1.1, 0.0, 1.1) Å", "barrier_eV": {"PBEsol": 0.74, "r²SCAN": 0.95, "RPBE": 0.83}, "migration_dipole_eV": {"PBEsol": [-2.2, -3.7, -2.2, 3.8, 0.2, 3.8], "r²SCAN": [-2.7, -3.8, -2.7, 4.5, 0.6, 4.5], "RPBE": [-1.9, -2.6, -1.9, 3.5, 0.4, 3.5]}, "migration_volume_Å3": {"PBEsol": -2.7, "r²SCAN": -3.0, "RPBE": -2.5}, "slopes_of_the_barrier": {"meV_per_%_of_biaxial_strain": {"(0 0 1), (1 0 0)": {"PBEsol": 27, "r²SCAN": 28, "RPBE": 18}, "(0 1 0)": {"PBEsol": -9, "r²SCAN": 1, "RPBE": 1}}, "meV_per_%_of_strain_under_uniaxial_stress": {"[1 0 0], [0 0 1]": {"PBEsol": -3, "r²SCAN": 0, "RPBE": 0}, "[0 1 0]": {"PBEsol": 18, "r²SCAN": 16, "RPBE": 10}}}, "classical_rates_with_an_assumed_prefactor_of_1e13_per_s": {"at_400_°C": {"log10_of_hops_per_s": {"PBEsol": 7.5, "r²SCAN": 5.9, "RPBE": 6.7}, "factor_at_1_GPa_of_pressure": {"PBEsol": 1.3, "r²SCAN": 1.4, "RPBE": 1.3}, "range_of_the_methods_in_decades": 1.6}}}, "agreement_of_the_methods": "Each of the defect's volumes and slopes has 3 methods. Of the 6 that aren't close to zero, they differ on the sign of 1 (the biaxial slope for the barrier on (0 1 0)), and their range is a median 26% of the largest size.", "series_in_PBEsol": {"hydrostatic_pressure": {"volume_change_%": [-1.5, 0.0, 1.5], "pressure_GPa": [2.49, 0.0, -2.32], "lowest_form": {"mean_distance_from_O_to_its_2_nearest_Si_Å": [1.675, 1.679, 1.684]}, "saddle": {"mean_distance_from_O_to_its_1_nearest_Si_Å": [1.706, 1.708, 1.71]}, "barrier_eV": [0.695, 0.737, 0.775]}, "biaxial_strain_on_(0 0 1)_unless_another_is_named": {"strain_%": [-2.0, -1.0, 0.0, 1.0, 2.0], "stress_GPa": [-3.01, -1.44, 0.0, 1.37, 2.76], "volume_change_per_unit_strain": 0.57, "lowest_form": {"plane": ["(0 1 0)", "(0 1 0)", null, "(0 0 1)", "(0 0 1)"], "mean_distance_from_O_to_its_2_nearest_Si_Å": [1.674, 1.676, 1.679, 1.678, 1.677]}, "saddle": {"plane": ["(0 0 1)", "(0 0 1)", null, "(0 1 0)", "(0 1 0)"], "mean_distance_from_O_to_its_1_nearest_Si_Å": [1.711, 1.709, 1.708, 1.713, 1.718]}, "barrier_eV": [0.729, 0.736, 0.737, 0.776, 0.811]}, "uniaxial_stress_along_[1 0 0]_unless_another_is_named": {"strain_%": [-1.0, 0.0, 1.0], "stress_GPa": [-0.8, 0.0, 0.81], "volume_change_per_unit_strain": 0.17, "lowest_form": {"direction": ["[0 0 1]", null, "[1 0 0]"], "mean_distance_from_O_to_its_2_nearest_Si_Å": [1.677, 1.679, 1.679]}, "saddle": {"direction": ["[0 1 0]", null, "[1 0 0]"], "mean_distance_from_O_to_its_1_nearest_Si_Å": [1.71, 1.708, 1.709]}, "barrier_eV": [0.746, 0.737, 0.75]}}, "run_times": ["PBEsol relaxation and search for lower states of the perfect supercell, in the DFT code (96 atoms): 48 s on 16 vCPUs (AMD EPYC).", "PBEsol relaxation and search for lower states, in the DFT code (97 atoms): 184 s on 16 vCPUs (AMD EPYC).", "PBEsol relaxations and searches for lower states under strain of the perfect supercell, in the DFT code, 6 runs (96 atoms): 95 to 272 s each on 16 vCPUs (AMD EPYC).", "PBEsol relaxations and searches for lower states under strain, in the DFT code, 3 runs (97 atoms): 352 to 885 s each on 16 vCPUs (AMD EPYC).", "PBEsol saddle search, in the DFT code (97 atoms): 333 s on 16 vCPUs (AMD EPYC).", "PBEsol saddle search and search for lower states, in the DFT code (97 atoms): 290 s on 16 vCPUs (AMD EPYC).", "PBEsol saddle searches and searches for lower states under strain, in the DFT code, in which at least one calculation stopped for want of memory, 3 runs (97 atoms): 290 to 573 s each on 16 vCPUs (AMD EPYC).", "PBEsol saddle searches and searches for lower states under strain, in the DFT code, 3 runs (97 atoms): 281 to 725 s each on 32 vCPUs (AMD EPYC).", "r²SCAN relaxation and search for lower states of the perfect supercell, in the DFT code (96 atoms): 98 s on 16 vCPUs (AMD EPYC).", "r²SCAN relaxation and search for lower states, in the DFT code (97 atoms): 296 s on 16 vCPUs (AMD EPYC).", "r²SCAN saddle search and search for lower states, in the DFT code (97 atoms): 488 s on 16 vCPUs (AMD EPYC).", "RPBE relaxation and search for lower states of the perfect supercell, in the DFT code (96 atoms): 45 s on 16 vCPUs (AMD EPYC).", "RPBE relaxation and search for lower states, in the DFT code (97 atoms): 165 s on 16 vCPUs (AMD EPYC).", "RPBE saddle search and search for lower states, in the DFT code (97 atoms): 296 s on 16 vCPUs (AMD EPYC)."]}